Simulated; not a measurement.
{"formula": "MgNi2Bi4", "space_group": "Cmcm", "property": "one free layer's structure and bands, and the energy to peel it off the crystal", "method": {"name": "r²SCAN+rVV10", "program": "dft", "known_error": "In our tests its exfoliation energies lay within the wide scatter of measurements for three crystals and 35% under the one measurement for a fourth, and of gapless layers only graphene has been compared, whose work function it put 0.3 eV too low."}, "notes": ["Energies are for each Å² that the layer has in the crystal.", "The layer's values leave out spin–orbit coupling.", "The layer was relaxed with about 14 Å of vacuum between its images, keeping its symmetry, and wasn't tested for distortions or unstable vibrations. Its cell is converged to about 0.3% by its stress, with any steps made between relaxations in fixed cells.", "The space group and the ground state are the bulk crystal's, as are the sizes of the errors in the later notes, though their warnings about the method hold for the layer too."], "caution": "Some of these results are doubtful; see the notes after them.", "structure": {"free_layer": {"layer_group_in_its_standard_setting": "cmmm", "cell": {"a": 3.921, "b": 6.782, "gamma": 106.8}, "columns": ["element", "x", "y", "height_Å"], "atoms": [["Mg", 0.5, 0.0, 0.0], ["Ni", 0.3084, 0.6167, 0.0], ["Ni", 0.6916, 0.3833, 0.0], ["Bi", 0.1446, 0.2893, -1.743], ["Bi", 0.8554, 0.7107, -1.743], ["Bi", 0.1446, 0.2893, 1.743], ["Bi", 0.8554, 0.7107, 1.743]], "relaxed_in": "r²SCAN+rVV10"}, "bulk_crystal": {"cell": {"a": 3.997, "b": 13.25, "c": 12.659}, "sites": [["Mg", "4c", 0, 0.2032, 0.25], ["Ni", "4c", 0, 0.0106, 0.25], ["Ni", "4c", 0, 0.3957, 0.25], ["Bi", "8f", 0, 0.1581, 0.6191], ["Bi", "8f", 0, 0.4358, 0.6173]], "relaxed_in": "r²SCAN+rVV10", "starting_structure": "a calculated one from the Open Quantum Materials Database"}}, "values": {"exfoliation_energy_meV_per_Å2": 35.6, "exfoliation_energy_meV_per_atom": 135, "layer_band_gap_eV": 0.0, "layer_states_at_fermi_level_per_eV_per_atom": 0.44, "layer_work_function_eV": 4.1, "layer_magnetic_order": "none", "layer_thickness_between_outermost_nuclei_Å": 3.49, "layer_strain_when_freed_percent": {"least": -2.0, "greatest": -1.9}, "layer_spacing_in_the_crystal_Å": 6.33, "shortest_contact_between_layers_Å": 3.42}, "ground_state": {"method": "r²SCAN+rVV10", "program": "dft", "energy_above_hull_meV_per_atom": 0, "magnetic_order": "none"}, "notes_on_the_results": {"notes": ["The shortest contact between the crystal's layers is Bi–Bi, which may be partly a chemical bond, unlike those in the van der Waals crystals of our tests."]}, "run_times": {"this_property": ["r²SCAN+rVV10 single point, 8 runs: from 31 s (7 atoms, 112 k-points, spin-polarised, cell with vacuum) to 2.3 min (14 atoms, 672 k-points) on 16 vCPUs, summing to 7.7 min.", "r²SCAN+rVV10 single point, 2 runs (7 atoms, 112 k-points, cell with vacuum): 29 to 39 s each on 4 vCPUs (AMD EPYC).", "r²SCAN+rVV10 relaxation in a fixed cell, 4 runs (7 atoms, 112 k-points, cell with vacuum): from 11 s (4 steps) to 58 s (6 steps) on 16 vCPUs, summing to 96 s.", "r²SCAN+rVV10 single point with band energies (7 atoms, 112 k-points, bands at 112 k-points, cell with vacuum): 14 s on 16 vCPUs (AMD EPYC).", "Together these used 2.6 vCPU-hours."]}}